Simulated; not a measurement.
{"formula": "MgIn2S4", "space_group": "Fd-3m", "property": "point defect", "of": {"defect": "S on In's site"}, "method": {"name": "r²SCAN supercell at one k-point, searched from several starting structures in PBEsol, corrected for its size, and set against HSE06's band edges", "program": "VASP 6.6.1, with our DFT code for the band edges and the permittivity, and pydefect 0.10.1 for the correction"}, "notes": ["The remaining notes are on the crystal's structure and ground state.", "The gap in r²SCAN is typically 20 to 30% too narrow, by our tests."], "caution": "Some of these results are doubtful; see the notes after them.", "values": {"host_band_gap_eV": 2.75, "stable_charges": [1, 0, -1, -3], "further_charges_may_be_stable": true, "transition_levels": [{"charges": "+1/0", "above_valence_band_eV": 1.27, "below_conduction_band_eV": 1.48}, {"charges": "0/-1", "above_valence_band_eV": 1.84, "below_conduction_band_eV": 0.91}, {"charges": "-1/-3", "above_valence_band_eV": 2.26, "below_conduction_band_eV": 0.49}], "formation_energy_with_fermi_level_at_valence_band_top_eV": {"+1": 1.14, "0": 2.41, "-1": 4.25, "-2": 6.57, "-3": 8.77}, "formation_energy_with_fermi_level_in_mid_gap_eV": 2.41, "growth_for_these_energies": {"favours_the_defect": "most", "chemical_potentials_from_elements_at_0_K_eV": {"S": 0.0, "In": -1.98}, "in_equilibrium_with": ["elemental S", "solid MgS from the Materials Project"]}, "opposite_growth": {"chemical_potentials_from_elements_at_0_K_eV": {"S": -1.16, "In": -0.24}, "in_equilibrium_with": ["solid MgS from the Materials Project", "solid InS from the Materials Project"], "adds_to_formation_energy_eV": 2.9}, "unpaired_electrons": {"+1": 0, "0": 1, "-1": 0, "-3": 0}, "capture_of_a_carrier": {"charge_before": 1, "captures": "electron", "zero_phonon_line_eV": 1.48, "relaxation_energy_eV": 1.26, "mean_phonon_energy_meV": 17, "huang_rhys_factor": 75.8, "classical_barrier_to_nonradiative_capture_eV": 0.01, "emission_peak_if_radiative_eV": null, "emission_width_at_300_K_eV": null}}, "structure": {"origin_choice": 2, "cell": {"a": 10.8}, "sites": [["Mg", "8a", 0.125, 0.125, 0.125], ["In", "16d", 0.5, 0.5, 0.5], ["S", "32e", 0.257, 0.257, 0.257]], "relaxed_in": "r²SCAN", "starting_structure": "a calculated one from the Materials Project"}, "ground_state": {"method": "r²SCAN", "program": "our DFT code", "energy_above_hull_meV_per_atom": 0, "magnetic_order": "none"}, "notes_on_the_results": {"notes": ["Charges from +3 to −3 were calculated, in a supercell of 56 atoms whose images lie 10.8 Å apart. There, at one mean-value k-point, away from Γ, VASP relaxed 26 defect structures with PBEsol, and then, with r²SCAN, the best at each charge that the defect held. A relaxation stops, often at its first step in the second functional, once it is predicted to gain under 4 meV more in the first or 8 meV in the second, and that gain is counted. One that runs out of steps may have up to 50 meV left. The size correction (after Kumagai and Oba) uses a static permittivity of 11.4.", "Aligned by the mean electrostatic potential, HSE06's valence-band top lies 0.38 eV below r²SCAN's, and its conduction-band bottom 0.17 eV above r²SCAN's, whose gap is 2.20 eV with the supercell's settings. Unless it is said below, a deep level stays put while those edges move, so its depth changes by that edge's shift.", "The level (−1/−3) takes more than one electron at once, but there the charge −2 lies 0.06 eV higher, so near that a negative U isn't shown.", "At a charge of +1, it has 6 S at 2.41 to 2.54 Å, where In had 6 S at 2.63 Å. At a charge of 0, with one unpaired electron and 87% of the atoms' spin on three S, it has 2 S at 2.11 Å, where In had 6 S at 2.63 Å (of which 4 S are now 2.89 to 3.02 Å away), and lies 0.6 Å off the site. At a charge of −1, it has 2 S at 2.06 to 2.14 Å, where In had 6 S at 2.63 Å (of which 4 S are now 2.89 to 3.68 Å away), and lies 1.3 Å off the site. At a charge of −3, it has 1 S at 2.12 Å and 1 Mg at 2.55 Å, where In had 6 S at 2.63 Å (of which 5 S are now 2.88 to 4.54 Å away), and lies 2.2 Å off the site, and one S atom has moved 0.9 Å away from the defect's site.", "At a charge of +1 the defect can capture an electron from the conduction-band bottom, which frees 1.48 eV. The atoms then move, by 6.7 amu^½ Å in mass-weighted distance, and give 1.26 eV to phonons, so the emission peaks at 0.22 eV. Of that relaxation, 0.14 eV is the correction for the cell's size, mostly for the ions' polarisation beyond it. The motion and its forces are only those within the cell. By the forces that set off that motion, the phonons' mean energy is 17 meV, and so the Huang–Rhys factor is 76. That makes the band 0.34 eV wide at half its height in the cold, and 0.61 eV at 300 K. The two states' parabolas cross 0.01 eV up, which is the classical barrier to capture without light. Any error in HSE06's gap passes into these energies. Stiff modes rule the phonons' mean energy, so the Huang–Rhys factor is a lower bound. By these energies so much of what the capture frees goes to phonons that it would hardly give light, so its peak and width are only for information. In our tests in GaN, this method's emission peaks were 0.15 to 0.9 eV too low.", "The size correction reaches 1.5 eV, so the energy at a charge of −3 is less sure. At a charge of −3 it has moved so far that it is really an interstitial beside a vacancy. Only the nearest neighbours are listed, so longer bonds may be left out. HSE06 often makes so wide a gap too narrow, by a few tenths of an eV or, in the widest, by over 2 eV, so levels may lie further from one edge or both than is given, and one just inside the true gap may be missed. The edges' error also passes into the formation energies of charged states, and of those with a shallow or localised carrier.", "The remaining notes are on the crystal's structure and ground state.", "Only estimates put some other structures of this formula higher, so one may still be lower. They rest partly on a stored DFT result in our DFT code's r²SCAN+rVV10, shifted by a fit to the scale of our DFT code's r²SCAN, and partly on a structure that a learned potential relaxed, and DFT didn't."], "on_the_method": {"known_error": "This sort of defect wasn't checked systematically, but donors' levels deeper than 0.1 eV were 0.4 eV from measured ones on average, and anion vacancies' 0.6 eV; formation energies were 0.5 eV off for Schottky and Frenkel pairs, nearly all in halides, and a like calculation of neutral oxygen vacancies was 0.8 eV off."}}, "run_times": {"this_property": ["Our DFT code, r²SCAN single point (14 atoms, 3×3×3 k-mesh): 3 s on 4 vCPUs (Intel Xeon 6975P-C).", "Our DFT code, HSE06 single point with band energies (14 atoms, 3×3×3 k-mesh, bands at 1 k-point): 76 s on 16 vCPUs (AMD EPYC).", "Our DFT code, r²SCAN single point with band energies (14 atoms, 4×4×4 k-mesh, bands at 4 k-points): 6 s on 4 vCPUs (AMD EPYC).", "Our DFT code, r²SCAN DFPT Γ-point phonons, permittivity and Born charges with their ground state (14 atoms, 4×4×4 k-mesh, further k-points of its own for the field's response): 32 s on 16 vCPUs (AMD EPYC).", "pydefect, finite-size charge corrections, 28 runs: 2 to 3 s each on 4 vCPUs, summing to 65 s.", "Its runs, timed or not, include those on the perfect crystal, and any on an element, but not those behind its hull of competing phases."]}}